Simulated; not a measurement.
{"material": "A free film of monoclinic (P2₁/c) Hf0.5Zr0.5O2 with (100) faces, 6 layers of cations thick, at +1.5% biaxial strain, bare", "series": ["A free film of monoclinic (P2₁/c) Hf0.5Zr0.5O2 with (100) faces, 6 layers of cations thick, bare. What changes is the strain.", "A free film of Hf0.5Zr0.5O2 with faces that come from the fluorite cube's {100}, 6 layers of cations thick, at +1.5% biaxial strain, bare. What changes is the phase and its face.", "A free film of a compound in the phase monoclinic (P2₁/c) with (100) faces, 6 layers of cations thick, at +1.5% biaxial strain, bare. What changes is the compound."], "method": "Plane-wave PAW DFT in VASP 6.6.1, with static nuclei and a 600 eV cutoff, on a neutral periodic film of Zr6Hf6O24 with 14 Å of vacuum and a dipole correction. It was cut from the crystal's r²SCAN+rVV10 structure (indexed on a cell of 5.107, 5.209 and 5.268 Å at 90.0°, 99.2° and 90.0°), with a face of 5.287 × 5.348 Å at 90.0°. Hf and Zr fill alternate planes, which cross the film. Energies are on a 2×2 k-mesh that is shifted off Γ. Levels are on a 2×2 one with Γ, which can miss a band's edge, and so are HSE06's energies, as differences from r²SCAN+rVV10's. One-shot HSE06 is HSE06's energy and levels on r²SCAN+rVV10's orbitals, without self-consistency. There is no vibrational energy, substrate or electrode. The learned potential PET-MAD, with an electrostatic term of ours, relaxed 187 arrangements of a face on 1 cut between the layers of cations, with the inside held, and then 10 whole films. It also relaxed 4 starts made from the forms that like films take at another thickness or strain, in a smaller cell or in a like compound, or from its own with Hf and Zr exchanged. With steps from PET-MAD, r²SCAN+rVV10 relaxed 1 structure. No larger cell was searched, and no other phase unless this film or a like one fell into it. Every atom was free, with no symmetry. The other functionals' values are single points on that structure and on its crystal's. By our own marks, a film keeps its phase if at most a twentieth of its middle layers' bonds break, as few are new, and as vectors they lie within 0.42 Å of the crystal's on average. A bond that moves by over 1.2 Å counts as broken.", "known_errors": ["r²SCAN+rVV10's bare surface energies, as means over Wulff shapes, against 17 measured on oxides, nearly all by calorimetry on powders: 28% off on average (our mark is 25%), and 7 are too large in size; the changes between them are 79% off (mark 50%), and 37 of 49 go the right way. This missed our marks. The measurements disagree too: monoclinic ZrO2 has 3.45 J/m² by its heat of solution (Radha et al., 2009), and 1.93 by that of adsorbing water (Drazin and Castro, 2015).", "r²SCAN+rVV10's shifts of the outer atoms, against 18 from diffraction on TiO2, Al2O3, MgO and ZnO: 64% off on average (our mark is 40%), and 12 are too large in size; 16 of 18 have the right sign. This missed our marks.", "The crystals' ionisation energies in HSE06, one-shot or self-consistent, against 9 from photoemission on oxides and GaN: 7% off on average (our mark is 10%), and 3 are too large in size; the changes between them are 71% off (mark 50%), and 24 of 27 go the right way. This missed our marks.", "A search with twice the effort, from another seed, found a lower form, by over 0.02 J/m², in 0 of 40 bare films that keep their phase. The largest gain was 0.00 J/m², or 0% of their mean surface energy.", "The records give the forms so found, but a film with no such start may have missed as much.", "In PBEsol, Quantum ESPRESSO's energies for each area differ from VASP's by 1.1% on average, in 82 of our bare films.", "On average over the 306 of our bare Hf0.5Zr0.5O2 films that had both, one-shot HSE06 differs from self-consistent HSE06 by 0.2% in the energy for each area, +0.05 eV (+0.6%) in the ionisation energy and +0.13 eV (+2.4%) in the gap."], "thickness_at_the_crystal's_density_nm": 1.5, "r²SCAN+rVV10_phase": "Of the 40 bonds that its middle has as cut, it has broken 0, and it has made 0 new. As vectors they lie 0.03 Å from the crystal's. The coordination there is 6.7. So it keeps its phase.", "energies": {"about": "The film's energy over that of its crystal under the same strain, for the area of its two faces, so it's their mean.", "surface_energy_J_per_m2": {"r²SCAN+rVV10": 2.002, "r²SCAN": 1.78, "PBEsol": 1.642, "LDA": 1.854, "one-shot HSE06": 1.663, "HSE06": 1.66, "spread_as_percent_of_the_main_value": 18}, "the_compound's_usual_phase": "monoclinic (P2₁/c)", "the_film's_energy_over_that_phase's_crystal_meV_per_cation": {"r²SCAN+rVV10": 607.7, "r²SCAN": 536.5, "PBEsol": 502.6, "LDA": 583.9, "one-shot HSE06": 509.1, "HSE06": 508.1}, "its_own_crystal's_part_of_that_meV_per_cation": {"r²SCAN+rVV10": 19.0, "r²SCAN": 12.9, "PBEsol": 19.5, "LDA": 38.6, "one-shot HSE06": 20.0, "HSE06": 19.8}}, "r²SCAN+rVV10_stress": {"about": "The film's stress beyond its crystal's, as the mean of its two faces. It's positive where a face would shrink, and x is along the cell's first axis.", "surface_stress_N_per_m": {"xx": -0.07, "yy": -0.34, "xy": 0.0}, "the_crystal's_own_GPa": {"xx": 6.59, "yy": 5.11, "xy": -0.01}}, "levels_eV": {"the_top's_vacuum_over_the_bottom's": {"r²SCAN+rVV10": 0.0, "r²SCAN": 0.0, "PBEsol": 0.0, "LDA": 0.0, "HSE06": 0.0}, "about_the_edges": "Against the vacuum beside each face. The film's own edges are its last filled and first empty levels, wherever in the film they lie. The crystal's edges are those of the bulk, placed by the mean potential at the middle layers' cations, so they leave out surface states and confinement.", "the_film's_own_edges": {"r²SCAN+rVV10": {"top": {"ionisation_energy": 7.55, "electron_affinity": 3.64}, "bottom": {"ionisation_energy": 7.54, "electron_affinity": 3.64}, "gap": 3.91}, "one-shot HSE06": {"top": {"ionisation_energy": 8.28, "electron_affinity": 3.2}, "bottom": {"ionisation_energy": 8.28, "electron_affinity": 3.19}, "gap": 5.08}, "HSE06": {"top": {"ionisation_energy": 8.26, "electron_affinity": 3.3}, "bottom": {"ionisation_energy": 8.26, "electron_affinity": 3.3}, "gap": 4.96}}, "the_crystal's_edges": {"r²SCAN+rVV10": {"top": {"ionisation_energy": 7.89, "electron_affinity": 3.67}, "bottom": {"ionisation_energy": 7.89, "electron_affinity": 3.67}, "gap": 4.22}, "one-shot HSE06": {"top": {"ionisation_energy": 8.62, "electron_affinity": 3.22}, "bottom": {"ionisation_energy": 8.62, "electron_affinity": 3.22}, "gap": 5.4}, "HSE06": {"top": {"ionisation_energy": 8.63, "electron_affinity": 3.33}, "bottom": {"ionisation_energy": 8.63, "electron_affinity": 3.33}, "gap": 5.3}}}, "r²SCAN+rVV10_structure": {"about": "Coordinations are Hoppe's effective ones, with their weighted bond lengths. An anion's charge is Bader's, with its hydrogens'. A face's anions are those down to 1.2 Å under its outer layer of cations.", "space_group_within_0.05_A": "P2_1", "its_cut_leaves_two_like_faces": true, "the_crystal": {"coordination": 6.7, "bond_A": 2.143, "bader_charge_e": 2.66, "anions": ["4 O on 3 cations at 2.09 Å, -1.31 e", "4 O on 4 cations at 2.21 Å, -1.36 e"]}, "layers_of_cations_from_the_top": {"coordination": [5.1, 6.6, 6.7, 6.7, 6.6, 5.1], "bond_A": [2.08, 2.139, 2.143, 2.143, 2.139, 2.08], "bader_charge_e": [2.57, 2.65, 2.66, 2.66, 2.65, 2.57]}, "spacings_between_them_A": [2.165, 2.772, 2.208, 2.772, 2.165], "their_changes_from_the_crystal's_percent": [-2.4, 0.1, -0.4, 0.1, -2.4], "each_face's_anions_and_any_foreign_ones_inside": {"top": ["2 O on 2 cations at 1.97 Å, -1.21 e", "2 O on 4 cations at 2.26 Å, -1.38 e"], "bottom": ["2 O on 2 cations at 1.97 Å, -1.21 e", "2 O on 4 cations at 2.26 Å, -1.38 e"]}, "cell_A": [[5.287, 0.0, 0.0], [0.0, 5.348, 0.0], [0.0, 0.0, 28.1]], "fractional_positions": {"O": "0.8048 0.0704 0.7518; 0.6828 0.5691 0.7514; 0.2648 0.0338 0.6890; 0.2403 0.5276 0.6889; 0.7444 0.9991 0.6642; 0.7608 0.4953 0.6641; 0.1610 0.9240 0.6019; 0.3373 0.4217 0.6013; 0.8401 0.2622 0.5758; 0.6574 0.7604 0.5751; 0.2622 0.1840 0.5098; 0.2422 0.6795 0.5097; 0.7422 0.1549 0.4903; 0.7621 0.6504 0.4902; 0.1572 0.0741 0.4249; 0.3398 0.5725 0.4242; 0.8372 0.4130 0.3988; 0.6609 0.9105 0.3981; 0.2606 0.3391 0.3360; 0.2441 0.8353 0.3358; 0.7401 0.3069 0.3111; 0.7645 0.8007 0.3110; 0.1825 0.2651 0.2486; 0.3045 0.7637 0.2482", "Zr": "0.9248 0.7717 0.7167; 0.4489 0.7585 0.6379; 0.9540 0.9235 0.5394; 0.4539 0.9109 0.4607; 0.9486 0.0762 0.3621; 0.4246 0.0622 0.2833", "Hf": "0.5707 0.2719 0.7133; 0.0527 0.2579 0.6379; 0.5482 0.4238 0.5393; 0.0481 0.4106 0.4608; 0.5525 0.5766 0.3621; 0.0704 0.5623 0.2867"}}, "run_times": ["a crystal's r²SCAN+rVV10 relaxation in VASP, with steps from PET-MAD, 2 runs (12 atoms): 255 to 352 s each on 16 vCPUs (AMD EPYC, Intel Xeon).", "a search of the faces with the learned potential PET-MAD, 2 runs (36 atoms): 113 to 133 s each on 16 vCPUs (AMD EPYC).", "a film's r²SCAN+rVV10 relaxation in VASP, with steps from PET-MAD (36 atoms): 617 s on 16 vCPUs (AMD EPYC).", "relaxations with the learned potential PET-MAD (36 atoms): 14 s on 8 vCPUs (AMD EPYC).", "a film's single points in VASP, in r²SCAN+rVV10, r²SCAN, PBEsol and the LDA, with Bader's charges by critic2 (36 atoms): 609 s on 16 vCPUs (Intel Xeon).", "a film's one-shot HSE06 single point in VASP, after one in r²SCAN+rVV10 (36 atoms): 310 s on 16 vCPUs (Intel Xeon).", "a film's HSE06 single point in VASP, after one in r²SCAN+rVV10 (36 atoms): 2,314 s on 32 vCPUs (AMD EPYC).", "a crystal's single points in VASP, in r²SCAN+rVV10, r²SCAN, PBEsol and the LDA, with Bader's charges by critic2, 2 runs (12 atoms): 189 to 241 s each on 8 vCPUs (AMD EPYC).", "a crystal's one-shot HSE06 single point in VASP, after one in r²SCAN+rVV10, 3 runs (12 atoms): 110 to 210 s each on 8 vCPUs (AMD EPYC).", "a crystal's HSE06 single point in VASP, after one in r²SCAN+rVV10, 2 runs (12 atoms): 523 to 635 s each on 16 vCPUs (AMD EPYC, Intel Xeon).", "a crystal's single points in VASP, in r²SCAN+rVV10, r²SCAN, PBEsol and the LDA, with Bader's charges by critic2 (12 atoms): 322 s on 16 vCPUs (AMD EPYC).", "a crystal's HSE06 single point in VASP, after one in r²SCAN+rVV10 (12 atoms): 929 s on 32 vCPUs (AMD EPYC)."]}